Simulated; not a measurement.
{"material": "amorphous SiO₂/largely crystalline HfO₂ with an oxide layer of 50% Hg and 50% Yb", "family": "dipole layers between amorphous silica and largely crystalline hafnia", "design": {"dopant": "Yb", "codopant": "Hg", "share": 50}, "added_cations_1e14_per_cm2": {"Hg": 3.63, "Yb": 3.63}, "method": "Learned potentials made this structure. NEP89 quenched the two films, and PET-MAD relaxed them, and then, with every mass set to 25 u, melted the middle of the stack at 5000 K, held it at 3200 K for 4.5 ps, cooled it to 1400 K in 9 ps and then to 100 K, and relaxed it. r²SCAN in VASP at 420 eV (PAW, Γ point, dipole correction) then relaxed it for up to 12 steps, towards 0.12 eV/Å. Atoms tagged 0 stayed where the potentials put them, and those tagged 2 moved as one body. A threshold shift is the vacuum step of a blank, which is the same stack with a layer of HfO₂, less this stack's. The learned potential is poor for open 4f shells, so it melted Lu in place of Yb, and only the DFT relaxation tells the two apart. There Yb is trivalent, with its 4f electrons held in the core, so their levels are left out of the gap. Our DFT code has no PAW file of Eu, Gd or Yb with 4f in the core, so VASP calculated these cells. The undoped ones are our DFT code's.", "check_against_measurements": "This method missed its check: for six elements, differences between mean shifts were 0.32 V off, where 0.25 was allowed and predicting no change gives 0.44. That supports a large change's direction, and not its size. The other quantities are unchecked. No measured shift was compared for Hg. No measured shift was compared for Yb.", "limits": "There is no silicon channel, gate metal or fixed charge, and the layer was put at the interface by hand. The potentials have no explicit long-range electrostatics. PET-MAD's energies favour large dipoles more than r²SCAN's do, so it probably exaggerates differences between layers. The slab's free faces can set its gap. The melt's height is fixed by an assumed volume for each oxide, which the added thickness mostly repeats.", "note": "This is one small glass. Its step scatters from glass to glass by 0.6 to 1.2 V, depending on the layer, so only the mean of many is a prediction. A state's shares are of its weight inside VASP's PAW spheres, and another division would give other shares.", "zero_of_the_shifts": "The blank only adds HfO₂ to HfO₂, which should shift nothing, yet its vacuum step lies 0.26 ± 0.05 V from that of the stack with no layer, for an unknown cause. So the zero of these shifts is unsure by about that much, and those from the blank were mostly more negative than the measured ones.", "r2SCAN": {"vacuum_step_hafnia_less_silica_eV": -0.42, "slab_gap_eV": 0.712, "highest_filled_state_shares": {"O": 0.89, "Si": 0.0, "Hf": 0.09, "Yb": 0.01, "Hg": 0.0}, "lowest_empty_state_shares": {"O": 0.5, "Si": 0.01, "Hf": 0.02, "Yb": 0.03, "Hg": 0.44}, "threshold_shift_V": -1.22, "largest_force_left_eV_per_angstrom": 0.769, "dopants": {"Hg": {"effective_coordination_number": 2.48, "oxygen_bond_angstrom": 2.155, "share_of_its_oxygens_on_Si": 0.55, "share_of_its_oxygens_on_Hf": 0.36}, "Yb": {"effective_coordination_number": 4.77, "oxygen_bond_angstrom": 2.162, "share_of_its_oxygens_on_Si": 0.65, "share_of_its_oxygens_on_Hf": 0.41}}, "Si_O_Si_bridges": 40, "oxygens_on_one_Si": 16, "O_O_bonds": 0}, "HSE06_on_that_structure": {"slab_gap_eV": 1.71}, "structure_from_the_learned_potentials": {"cell_angstrom": [10.5, 10.5, 29.0], "elements": "O O Si O Si O Si O O O O Si O Si O O Si O O O O O O Si O O O O Si O O O Si Si Si O O Si O O Si O Si O O Si Si O O Si O Si Si O Si Si O O O O O O O O O O O Si O O Si Si O O Hf Hf O O O Hf Hf O O O O Hf Hf O Hf O Hf Hf O O O O O O O Hf Hf O O O O O O O O O Hf Hf O O O Hf Hf O O Hf O Hf O O O O Hf O Hf Hf O Hf Hf O O O O O Hf O Hf O O O Yb O O Hg Yb O O O Hg O O Yb Hg O O Yb O Hg", "tags": "000011001110110101010000001100001000010110110011101011110100011001001010111221221112122122212111212211112111122112121222212221112221122212121221111111111111111111", "positions_angstrom": [[2.664, 7.051, 7.421], [5.564, 3.476, 7.892], [6.219, 0.589, 6.922], [2.446, 10.055, 8.832], [3.597, 3.488, 11.807], [3.878, 8.922, 16.908], [6.163, 3.412, 6.392], [1.375, 8.033, 5.388], [0.083, 10.095, 16.301], [6.796, 6.704, 10.072], [9.75, 8.542, 11.636], [8.824, 4.387, 7.21], [5.213, 6.226, 12.266], [3.174, 2.515, 16.397], [7.292, 1.156, 8.034], [0.224, 5.965, 11.746], [5.41, 6.345, 5.898], [4.2, 7.02, 9.814], [6.736, 7.254, 5.589], [0.087, 10.209, 9.746], [0.376, 8.959, 7.64], [8.032, 5.595, 7.89], [9.531, 3.603, 8.45], [0.558, 3.048, 8.472], [3.46, 4.846, 8.471], [6.916, 9.828, 6.188], [4.91, 3.503, 12.76], [6.094, 1.462, 10.26], [0.179, 8.973, 6.041], [4.008, 6.889, 5.204], [3.392, 2.081, 8.492], [5.607, 4.732, 5.574], [1.544, 5.694, 12.725], [7.649, 8.38, 6.38], [3.836, 6.4, 8.348], [9.908, 4.815, 6.069], [5.872, 1.86, 5.925], [9.589, 10.024, 10.979], [5.21, 6.528, 7.497], [1.21, 7.885, 9.98], [10.05, 2.29, 11.178], [7.77, 8.082, 7.99], [5.454, 7.081, 10.91], [9.37, 6.82, 9.71], [9.162, 8.438, 5.742], [3.307, 0.58, 7.87], [7.958, 6.803, 8.956], [10.071, 0.768, 11.894], [8.636, 2.208, 10.329], [0.934, 4.253, 5.964], [2.626, 4.794, 11.89], [4.21, 3.451, 8.756], [7.54, 1.155, 9.689], [1.996, 3.362, 19.769], [1.102, 9.213, 9.038], [5.346, 8.512, 16.382], [0.987, 2.714, 5.342], [4.289, 3.462, 10.355], [1.383, 4.032, 7.493], [1.86, 5.415, 5.33], [4.829, 0.07, 7.618], [0.73, 2.735, 10.061], [8.091, 10.219, 10.346], [2.594, 0.757, 6.415], [7.766, 3.491, 6.41], [7.01, 4.968, 15.206], [0.278, 0.039, 5.535], [2.464, 6.873, 5.801], [5.465, 8.599, 11.58], [0.528, 1.597, 7.724], [10.44, 7.265, 10.838], [1.073, 1.298, 6.194], [2.832, 9.525, 13.971], [10.319, 1.976, 18.268], [7.486, 5.985, 16.717], [2.263, 8.759, 23.375], [0.793, 8.762, 21.982], [3.861, 5.279, 17.577], [8.764, 8.77, 21.774], [2.265, 1.757, 23.374], [0.043, 7.157, 17.488], [2.107, 0.566, 18.948], [1.284, 7.198, 15.917], [1.118, 0.01, 23.796], [2.527, 1.308, 15.503], [2.264, 5.255, 23.372], [10.181, 3.508, 22.259], [1.306, 5.648, 17.931], [7.518, 5.26, 23.359], [3.562, 7.008, 23.745], [4.927, 7.009, 22.269], [8.324, 8.719, 19.848], [3.561, 0.008, 23.75], [6.391, 9.698, 16.936], [5.942, 7.162, 17.063], [4.775, 0.375, 19.902], [8.764, 1.759, 21.777], [7.26, 7.107, 19.886], [0.796, 5.258, 21.976], [4.925, 0.009, 22.272], [4.946, 5.238, 19.131], [2.705, 2.248, 12.375], [6.956, 2.371, 18.975], [6.832, 5.015, 18.479], [3.51, 8.763, 21.789], [8.187, 9.918, 14.391], [8.779, 7.487, 16.191], [4.72, 3.522, 20.133], [1.385, 8.608, 18.234], [6.039, 8.76, 21.976], [4.928, 3.508, 22.269], [0.652, 3.818, 18.541], [3.785, 3.648, 15.387], [6.042, 1.757, 21.982], [7.294, 10.41, 19.877], [10.183, 7.009, 22.258], [6.133, 0.685, 18.431], [8.814, 7.012, 23.727], [6.371, 0.007, 23.794], [7.516, 8.76, 23.361], [8.767, 5.261, 21.774], [2.499, 5.425, 16.086], [1.117, 3.509, 23.796], [8.813, 0.012, 23.737], [3.514, 1.756, 21.788], [9.898, 10.482, 20.133], [0.369, 10.466, 18.326], [9.358, 8.788, 18.175], [7.519, 1.758, 23.365], [10.179, 0.012, 22.262], [3.562, 3.505, 23.745], [8.548, 9.627, 16.264], [8.692, 1.706, 19.538], [6.042, 5.26, 21.975], [6.372, 3.513, 23.79], [1.12, 7.006, 23.79], [9.864, 6.961, 20.066], [8.812, 3.511, 23.73], [8.44, 5.504, 19.739], [3.513, 5.255, 21.789], [3.382, 1.89, 19.658], [0.795, 1.76, 21.98], [6.373, 7.011, 23.789], [9.275, 5.437, 17.845], [3.945, 7.867, 13.318], [4.152, 2.001, 17.627], [2.057, 7.173, 12.918], [4.294, 0.604, 14.086], [2.061, 9.255, 15.834], [10.272, 3.147, 12.501], [3.797, 6.317, 14.875], [1.375, 4.817, 14.154], [3.104, 8.115, 19.27], [1.8, 3.38, 16.821], [8.299, 0.626, 17.658], [1.317, 2.67, 13.809], [5.912, 1.428, 12.31], [9.577, 3.648, 20.031], [5.468, 8.457, 14.782], [5.236, 4.949, 14.16], [4.602, 6.962, 20.097], [6.95, 9.221, 12.962]]}, "structure_after_r2SCAN": {"cell_angstrom": [10.5, 10.5, 29.0], "elements": "O O Si O Si O Si O O O O Si O Si O O Si O O O O O O Si O O O O Si O O O Si Si Si O O Si O O Si O Si O O Si Si O O Si O Si Si O Si Si O O O O O O O O O O O Si O O Si Si O O Hf Hf O O O Hf Hf O O O O Hf Hf O Hf O Hf Hf O O O O O O O Hf Hf O O O O O O O O O Hf Hf O O O Hf Hf O O Hf O Hf O O O O Hf O Hf Hf O Hf Hf O O O O O Hf O Hf O O O Yb O O Hg Yb O O O Hg O O Yb Hg O O Yb O Hg", "tags": "000011001110110101010000001100001000010110110011101011110100011001001010111221221112122122212111212211112111122112121222212221112221122212121221111111111111111111", "positions_angstrom": [[2.664, 7.051, 7.421], [5.564, 3.476, 7.892], [6.219, 0.589, 6.922], [2.446, 10.055, 8.832], [3.47, 3.696, 11.806], [3.678, 9.627, 16.762], [6.163, 3.412, 6.392], [1.375, 8.033, 5.388], [-0.187, 10.631, 15.974], [6.765, 6.708, 10.065], [9.766, 8.594, 11.616], [8.824, 4.387, 7.21], [5.171, 6.382, 12.256], [2.841, 3.029, 16.3], [7.292, 1.156, 8.034], [0.252, 6.004, 11.633], [5.41, 6.345, 5.898], [4.176, 7.053, 9.796], [6.736, 7.254, 5.589], [0.138, 10.268, 9.756], [0.376, 8.959, 7.64], [8.032, 5.595, 7.89], [9.531, 3.603, 8.45], [0.558, 3.048, 8.472], [3.46, 4.846, 8.471], [6.916, 9.828, 6.188], [4.727, 3.43, 12.949], [6.075, 1.316, 10.299], [0.179, 8.973, 6.041], [4.008, 6.889, 5.204], [3.392, 2.081, 8.492], [5.607, 4.732, 5.574], [1.559, 6.03, 12.624], [7.649, 8.38, 6.38], [3.836, 6.4, 8.348], [9.908, 4.815, 6.069], [5.872, 1.86, 5.925], [9.63, 10.072, 10.967], [5.21, 6.528, 7.497], [1.2, 7.9, 9.92], [9.986, 2.363, 11.193], [7.77, 8.082, 7.99], [5.432, 7.182, 10.87], [9.34, 6.864, 9.693], [9.162, 8.438, 5.742], [3.307, 0.58, 7.87], [7.933, 6.807, 8.95], [10.035, 0.844, 11.88], [8.535, 2.268, 10.357], [0.934, 4.253, 5.964], [2.78, 5.141, 11.923], [4.21, 3.451, 8.756], [7.546, 1.127, 9.661], [1.584, 4.017, 19.59], [1.098, 9.238, 9.018], [5.124, 9.199, 16.201], [0.987, 2.714, 5.342], [4.264, 3.48, 10.409], [1.383, 4.032, 7.493], [1.86, 5.415, 5.33], [4.829, 0.07, 7.618], [0.682, 2.77, 10.085], [8.149, 10.226, 10.283], [2.594, 0.757, 6.415], [7.766, 3.491, 6.41], [6.789, 5.444, 15.119], [0.278, 0.039, 5.535], [2.464, 6.873, 5.801], [5.425, 8.736, 11.445], [0.528, 1.597, 7.724], [10.426, 7.326, 10.779], [1.073, 1.298, 6.194], [2.703, 9.916, 13.755], [9.969, 2.682, 18.036], [7.215, 6.612, 16.551], [1.806, 9.42, 23.13], [0.335, 9.423, 21.737], [3.62, 5.867, 17.448], [8.306, 9.431, 21.529], [1.807, 2.418, 23.13], [-0.236, 7.789, 17.201], [1.685, 1.314, 18.572], [1.144, 7.793, 15.711], [0.66, 0.671, 23.551], [2.204, 1.793, 15.408], [1.806, 5.916, 23.128], [9.723, 4.169, 22.014], [1.004, 6.261, 17.687], [7.06, 5.921, 23.114], [3.104, 7.668, 23.5], [4.469, 7.67, 22.024], [7.995, 9.36, 19.578], [3.103, 0.669, 23.505], [6.169, 10.374, 16.757], [5.688, 7.806, 16.796], [4.308, 0.992, 19.74], [8.306, 2.42, 21.532], [6.9, 7.786, 19.54], [0.338, 5.918, 21.731], [4.467, 0.67, 22.027], [4.661, 5.893, 19.033], [2.358, 2.662, 12.392], [6.592, 2.901, 18.576], [6.521, 5.629, 18.289], [3.052, 9.424, 21.544], [7.77, 10.863, 14.127], [8.516, 8.09, 15.875], [4.328, 4.138, 19.894], [1.051, 9.287, 17.947], [5.582, 9.421, 21.731], [4.47, 4.169, 22.024], [0.251, 4.49, 18.38], [3.522, 4.09, 15.265], [5.584, 2.418, 21.738], [6.928, 11.043, 19.571], [9.725, 7.67, 22.013], [5.628, 1.256, 18.282], [8.357, 7.673, 23.482], [5.914, 0.668, 23.549], [7.059, 9.421, 23.116], [8.31, 5.922, 21.529], [2.262, 6.001, 15.993], [0.659, 4.17, 23.551], [8.355, 0.673, 23.492], [3.056, 2.417, 21.544], [9.522, 11.125, 19.865], [-0.066, 11.147, 18.022], [9.034, 9.354, 17.881], [7.061, 2.419, 23.12], [9.721, 0.673, 22.017], [3.104, 4.166, 23.5], [8.275, 10.253, 16.03], [8.304, 2.325, 19.278], [5.584, 5.921, 21.73], [5.915, 4.174, 23.545], [0.662, 7.667, 23.545], [9.48, 7.651, 19.858], [8.354, 4.172, 23.485], [8.094, 6.191, 19.526], [3.056, 5.916, 21.544], [2.926, 2.556, 19.491], [0.338, 2.421, 21.735], [5.916, 7.672, 23.544], [8.983, 6.12, 17.639], [3.862, 8.223, 13.198], [3.826, 2.562, 17.507], [1.96, 7.544, 12.67], [3.729, 1.174, 13.553], [1.853, 9.866, 15.733], [10.052, 3.269, 12.505], [3.668, 6.754, 14.723], [1.245, 5.259, 14.05], [2.651, 8.777, 19.191], [1.477, 3.965, 16.607], [8.291, 1.168, 17.404], [0.974, 3.162, 13.992], [6.327, 2.149, 12.198], [9.161, 4.302, 19.786], [5.239, 9.189, 14.588], [5.024, 5.288, 14.156], [4.24, 7.63, 19.889], [6.818, 9.625, 12.778]]}, "run_times": ["melt and quench of 2 cells with the learned potential PET-MAD, 64 runs (162 atoms): 2,066 to 5,110 s each on 4 vCPUs (AMD EPYC, Intel Xeon).", "r²SCAN relaxation in VASP, 114 runs (162 atoms): 1,235 to 19,064 s each on 16 vCPUs (AMD EPYC, Intel Xeon).", "HSE06 single point in VASP, 3 runs (162 atoms): 1,603 to 1,974 s each on 16 vCPUs (AMD EPYC)."]}